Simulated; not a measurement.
{"formula": "C14H16O3S", "space_group": "P-1", "property": "band gap", "method": {"name": "HSE06, without phonons or spin–orbit coupling, but for the values that name the coupling", "program": "dft", "known_error": "In our tests on crystals of molecules or rare-gas atoms, HSE06's gap was 2 to 4.6 eV narrower than our G₀W₀'s and 3.8 narrower than one measured band gap, though 0.3 above one edge of absorption."}, "notes": ["Coordinates of k are in the reciprocal axes of the conventional cell."], "structure": {"cell": {"a": 5.061, "b": 7.713, "c": 16.481, "alpha": 97.39, "beta": 93.52, "gamma": 89.81}, "sites": [["C", "2i", 0.0346, 0.0754, 0.1427], ["C", "2i", 0.0351, 0.8732, 0.7794], ["C", "2i", 0.1199, 0.3062, 0.0528], ["C", "2i", 0.1712, 0.5503, 0.7098], ["C", "2i", 0.2247, 0.1507, 0.0922], ["C", "2i", 0.2416, 0.9901, 0.7642], ["C", "2i", 0.1933, 0.7146, 0.4957], ["C", "2i", 0.2798, 0.1072, 0.8361], ["C", "2i", 0.2443, 0.8467, 0.3645], ["C", "2i", 0.3977, 0.0048, 0.6988], ["C", "2i", 0.3657, 0.7276, 0.4242], ["C", "2i", 0.3817, 0.7471, 0.2207], ["C", "2i", 0.4121, 0.8635, 0.2938], ["C", "2i", 0.4656, 0.2405, 0.8458], ["H", "2i", 0.0475, 0.7984, 0.3415], ["H", "2i", 0.0039, 0.651, 0.4752], ["H", "2i", 0.1268, 0.4463, 0.6597], ["H", "2i", 0.1912, 0.578, 0.9818], ["H", "2i", 0.1489, 0.8444, 0.5267], ["H", "2i", 0.1966, 0.4948, 0.7673], ["H", "2i", 0.2149, 0.9769, 0.398], ["H", "2i", 0.2809, 0.0526, 0.0422], ["H", "2i", 0.2333, 0.6444, 0.2158], ["H", "2i", 0.353, 0.6163, 0.6989], ["H", "2i", 0.3733, 0.9135, 0.643], ["H", "2i", 0.2896, 0.6396, 0.541], ["H", "2i", 0.4059, 0.1936, 0.1284], ["H", "2i", 0.4377, 0.2218, 0.553], ["H", "2i", 0.3971, 0.5973, 0.3911], ["H", "2i", 0.4913, 0.3302, 0.9019], ["O", "2i", 0.1106, 0.0674, 0.8932], ["O", "2i", 0.1389, 0.6823, 0.9535], ["O", "2i", 0.2709, 0.4099, 0.0288], ["S", "2i", 0.1041, 0.2985, 0.2887]], "relaxed_in": "r²SCAN+rVV10", "starting_structure": "a measured one from the Crystallography Open Database"}, "values": {"band_gap_eV": 4.36, "gap_type": "indirect", "valence_top_at": "Γ", "conduction_bottom_at": "zone-boundary point k = (0.5, 0, −0.5)", "least_direct_gap_eV": 4.4, "least_direct_gap_at": "zone-boundary point k = (0.5, 0, −0.5)", "band_gap_with_spin_orbit_eV": 4.36}, "ground_state": {"method": "r²SCAN+rVV10", "program": "dft", "energy_above_hull_meV_per_atom": 148, "band_gap_eV": 3.57, "magnetic_order": "none"}, "notes_on_the_results": {"notes": ["Spin–orbit coupling doesn't change the gap in r²SCAN on this structure, and so is taken not to change HSE06's.", "The remaining notes are on the crystal's structure and ground state.", "Its volume ends 9% smaller than in the measured structure from which it began. The calculation leaves out thermal and zero-point expansion."]}, "run_times": {"this_property": ["HSE06 single point with band energies (68 atoms, 8 k-points, bands at 6 k-points): 40 s on 16 vCPUs (Intel Xeon).", "r²SCAN single point, 2 runs (68 atoms): 11 s (18 k-points) and 27 s (64 k-points) on 16 vCPUs (Intel Xeon).", "r²SCAN single point with band energies, 2 runs (68 atoms, 18 k-points): 13 s (bands at 30 k-points) and 26 s (bands at 70 k-points) on 16 vCPUs (AMD EPYC).", "r²SCAN+SOC single point with band energies (68 atoms, 18 k-points, with a search for the band edges over many further k-points): 20 s on 16 vCPUs (AMD EPYC).", "Together these used 37 vCPU-minutes.", "Of these, the runs added for a study of the band edges with spin–orbit coupling (methods run: r²SCAN, r²SCAN+SOC) used 26 vCPU-minutes.", "A calculation may also rest on runs that weren't added for it."]}}